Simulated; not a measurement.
{"formula": "C4H2N2O4", "space_group": "P2_12_12_1", "property": "spin–orbit splittings at the band edges", "method": {"name": "r²SCAN with spin–orbit coupling", "program": "dft", "known_error": "In our tests on 11 semiconductors with no atom heavier than tellurium, r²SCAN's split-off energies were typically 5% under the measured ones (in Carrier and Wei, arXiv:cond-mat/0403409), while its gaps are usually too narrow, and its spin splittings have had only one test against measurement (Sakano et al., arXiv:1205.3005)."}, "notes": ["The bands, and so the gap, were made self-consistent with spin–orbit coupling, with no atom moved.", "Coordinates of k are in the reciprocal axes of the conventional cell."], "caution": "The crystal's structure or ground state is in some doubt; see the notes after the results.", "structure": {"cell": {"a": 5.753, "b": 5.82, "c": 13.588}, "sites": [["C", "4a", 0.0573, 0.2053, 0.3773], ["C", "4a", 0.0751, 0.4214, 0.4405], ["C", "4a", 0.1556, 0.6751, 0.1884], ["C", "4a", 0.2022, 0.9534, 0.6289], ["H", "4a", 0.0495, 0.1587, 0.7326], ["H", "4a", 0.1068, 0.215, 0.0255], ["O", "4a", 0.0531, 0.8065, 0.6319], ["O", "4a", 0.1776, 0.5053, 0.2396], ["O", "4a", 0.2088, 0.0638, 0.3783], ["O", "4a", 0.2426, 0.4531, 0.4934], ["N", "4a", 0.1047, 0.0714, 0.0687], ["N", "4a", 0.1862, 0.1513, 0.6847]], "relaxed_in": "r²SCAN+rVV10", "starting_structure": "a measured one, of the deuterated compound, from the Crystallography Open Database"}, "values": {"r²SCAN_gap_without_the_coupling_eV": 1.9, "r²SCAN_gap_with_the_coupling_eV": 1.9, "valence_top_at": "Γ", "conduction_bottom_at": "near k = (0.25, 0, 0)", "valence_spin_splitting_meV": 0, "valence_spin_splitting_coefficient_α_eV_Å": "under 0.05", "conduction_spin_splitting_meV": 0}, "ground_state": {"method": "r²SCAN+rVV10", "program": "dft", "energy_above_hull_meV_per_atom": 176, "magnetic_order": "none"}, "notes_on_the_results": {"notes": ["Without the coupling, neither edge is a threefold level that lies clear of the other bands, so no split-off energy is given.", "Spins at the valence edge: the band's two branches lie within 1 meV of each other. Near Γ they have no splitting that is linear in k, or one with a coefficient under 0.05 eV Å.", "Spins at the conduction edge: the band's two branches lie within 1 meV of each other. The edge is a valley away from the k-points at which time reversal makes them meet, so it has no linear coefficient.", "The remaining notes are on the crystal's structure and ground state.", "Another structure of this formula, a measured one (COD 2228286) in space group P2_1/c, made of separate C₄H₂O₄N₂ molecules whose atoms are bonded differently, lies 30 meV per atom below the crystal.", "In our tests on crystals of molecules, so narrow a gap in r²SCAN+rVV10 was typically 25 to 40% narrower than HSE06's, which may itself be too narrow."]}, "run_times": {"this_property": ["r²SCAN single point (48 atoms, 24 k-points): 23 s on 4 vCPUs (Intel Xeon).", "r²SCAN single point (48 atoms, 100 k-points): 25 s on 16 vCPUs (Intel Xeon).", "r²SCAN single point with band energies, 2 runs (48 atoms, 24 k-points): 36 s (bands at 19 k-points) and 43 s (bands at 89 k-points) on 16 vCPUs (Intel Xeon).", "r²SCAN+SOC single point with band energies (48 atoms, 24 k-points, with a search for the band edges over many further k-points): 4.6 min on 16 vCPUs (Intel Xeon).", "Together these used 1.7 vCPU-hours."]}}